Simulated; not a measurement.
{"formula": "BaBiAlO4", "space_group": "P2_1/m", "property": "large polarons", "method": {"name": "r²SCAN, by Fröhlich's model and Feynman's solution of it, from the band masses, the Born charges and the vibrations at Γ", "program": "dft", "known_error": "In our tests on six simple semiconductors and halides, the electrons' coupling lay within 20% of the value that follows from measurements in five (listed by Devreese, arXiv:cond-mat/0004497) and was half of it in CuCl (whose measured phonon we took from memory), and holes, edges of d or f bands and compounds of Pb, Bi or Po weren't tested."}, "notes": ["Spin–orbit coupling is left out. Where an edge is made of the levels of Bi, other than s levels, it can change that carrier's mass severalfold, and the other values change with the mass.", "Masses are in electron masses, at the polar phonons' energy from each band edge, and α is the Fröhlich coupling. The model leaves out short-range forces, which can trap a carrier whatever its α.", "Here k is in the reciprocal vectors of the cell that is given.", "The remaining notes are on the crystal's structure and ground state.", "With spin–orbit coupling a gap in r²SCAN is usually too narrow, so it needn't be nearer the real one than the gap without."], "structure": {"cell": {"a": 6.284, "b": 5.793, "c": 7.434, "beta": 114.85}, "sites": [["Ba", "2e", 0.2033, 0.25, 0.4664], ["Bi", "2e", 0.3012, 0.25, 0.0318], ["Al", "2e", 0.7785, 0.25, 0.799], ["O", "2e", 0.952, 0.25, 0.6673], ["O", "2e", 0.9771, 0.25, 0.0538], ["O", "4f", 0.4129, 0.5097, 0.2548]], "relaxed_in": "r²SCAN", "starting_structure": "a calculated one from the Alexandria database"}, "values": {"electron_frohlich_coupling": 3.89, "electron_polaron_binding_meV": 175, "electron_polaron_mass_m_e": 2.8, "hole_frohlich_coupling": null, "hole_polaron_binding_meV": null, "hole_polaron_mass_m_e": null, "mean_longitudinal_polar_phonon_meV": 42}, "ground_state": {"method": "r²SCAN", "program": "dft", "energy_above_hull_meV_per_atom": 86, "magnetic_order": "none"}, "notes_on_the_results": {"notes": ["ε∞ is 3.55 and ε₀ is 12.4, and 1/ε∞ − 1/ε₀, as a mean over directions, is 0.198. The longitudinal polar modes that screen most lie between 22 and 99 meV. One mean stands for them only roughly.", "Electrons, at a point near k = (0.5, 0.36, −0.48): the conductivity mass is 0.88, and α uses ⟨√m⟩² = 1.1. Summed over the polar modes, α is 3.89, and with a mean phonon of 43 meV the length √(ħ/2mω) is 9.2 Å. The polaron is bound by 175 meV, and its mass is 2.8. With the band's anisotropy, the coupling adds to the polaron's mass, to first order, as α = 4.86 would in a round band. By direction and band, the masses run from about 0.47 to 6.5 or more, so one mass stands for them only roughly.", "Holes, at a point near k = (0.51, 0.28, −0.04): the conductivity mass is 8.0, and α uses ⟨√m⟩² = 6.7. Summed over the polar modes, α is 9.74, and with a mean phonon of 43 meV the length √(ħ/2mω) is 3.6 Å. The polaron is bound by 554 meV, and its mass is 1700. With the band's anisotropy, the coupling adds to the polaron's mass, to first order, as α = 13.31 would in a round band. By direction and band, the masses run from about 2.6 to 48 or more, so one mass stands for them only roughly. The polaron's binding and mass are unsure, since so strongly coupled a carrier may well trap itself and hop, which a large polaron's model doesn't describe. Many carriers would lie further from the edge than the band was followed, so the conductivity mass and the polaron's mass are rough. None of these numbers for the holes counts as a value, since in r²SCAN another valley at a point near k = (0.38, 0.22, −0.45), or a flat stretch of the band, lies within 0.05 eV of their edge, and the model leaves that out.", "Each band within 0.12 eV of an edge is calculated out to 0.4 Å⁻¹ from it, and interpolated smoothly between the calculated directions. The conductivity mass is from the carriers' mean squared speed in those bands, by Boltzmann's weights. Their kT is set to two fifths of the phonons' energy, so that a parabolic band's current would be carried at that energy.", "For the coupling and the range of masses, a band is taken as a parabola in each direction, which understates α and the polaron's mass where it flattens further out. Where it doesn't reach the phonons' energy, the parabola is fitted where it comes nearest to that, and is rough. In the coupling, a split-off band counts by its Boltzmann factor at 300 K, or is left out if it's over 0.04 eV away and flat in some direction. A polaron's mass is the conductivity mass times the factor that Feynman's whole solution gives for the ellipsoid that best fits its band.", "The remaining notes are on the crystal's structure and ground state.", "Without spin–orbit coupling, a wide gap in r²SCAN of an oxide of Bi is typically within about 10% of the measured edge of absorption."]}, "run_times": {"this_property": ["r²SCAN DFPT Γ-point phonons, permittivity and Born charges with their ground state (14 atoms, 36 k-points, further k-points of its own for the field's response): 36 s on 16 vCPUs (Intel Xeon).", "r²SCAN single point with band energies, 2 runs (14 atoms, 36 k-points, bands at 393 k-points): 22 s each on 16 vCPUs (Intel Xeon).", "r²SCAN single point with band energies, 4 runs (14 atoms, 36 k-points): from 9 s (bands at 1 k-point) to 13 s (bands at 15 k-points) on 4 vCPUs (Intel Xeon), summing to 45 s.", "r²SCAN single point with band energies (14 atoms, 36 k-points, bands at 15 k-points): 25 s on 4 vCPUs (Intel Xeon).", "Together these used 26 vCPU-minutes."]}}